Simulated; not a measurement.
{"formula": "BaCuPS4", "space_group": "I-4", "property": "band gap under pressure", "method": {"name": "r²SCAN+rVV10, from cells of slightly less and more volume with the shape and atoms relaxed, at 0 K", "program": "dft", "known_error": "In our tests of r²SCAN on nine mostly stiff crystals without moments, the gap's dE/d ln V was on average 1.0 eV from the measured one and its dE/dP 7 meV per GPa, though a soft crystal's error per GPa can be many times that."}, "notes": ["The remaining notes are on the crystal's structure and ground state.", "r²SCAN+rVV10 puts Cu's and Ag's filled d levels too high, so such a compound's gap is typically 0.6 to 1.1 eV too narrow, and can close."], "structure": {"cell": {"a": 6.807, "c": 7.751}, "sites": [["Ba", "2a", 0, 0, 0], ["Cu", "2b", 0, 0, 0.5], ["P", "2c", 0, 0.5, 0.25], ["S", "8g", 0.1367, 0.2659, 0.3714]], "relaxed_in": "r²SCAN+rVV10", "starting_structure": "a calculated one from the Alexandria database"}, "values": {"gap_slope_with_pressure_meV_per_GPa": -64.5, "gap_slope_with_log_volume_eV": 2.21, "least_direct_gap_slope_with_log_volume_eV": 1.6, "hydrostatic_bulk_modulus_GPa": 34.3}, "ground_state": {"method": "r²SCAN+rVV10", "program": "dft", "energy_above_hull_meV_per_atom": 128, "band_gap_eV": 2.26, "magnetic_order": "none"}, "notes_on_the_results": {"notes": ["With 2% less and more volume (steps of 0.02 in ln V), and the shape and atoms relaxed, the pressure changes by +0.72 and −0.65 GPa, which is a bulk modulus of 34.3 GPa. Each 1% of volume changes a by 0.04% and c by 0.91%.", "The r²SCAN+rVV10 gap changes by −45 meV when squeezed and by +43 meV when stretched, so dE/d ln V is 2.21 eV and dE/dP is −64.5 meV per GPa.", "The least direct gap changes by −32 meV when squeezed and by +32 meV when stretched, so its dE/d ln V is 1.60 eV and its dE/dP is −46.6 meV per GPa."]}, "run_times": {"this_property": ["r²SCAN+rVV10 relaxation in a fixed cell, 7 runs (7 atoms, 6×6×6 k-mesh): from 7 s (2 steps) to 13 s (4 steps) on 16 vCPUs, summing to 64 s.", "r²SCAN+rVV10 single point with band energies, 3 runs (7 atoms, 4×4×4 k-mesh, bands at 37 k-points): 12 to 13 s each on 4 vCPUs (AMD EPYC), summing to 38 s.", "Together these used 20 vCPU-minutes."]}}